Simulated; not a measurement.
{"subject": "Diffusion of Y along the (11-22)[1-100] symmetric tilt boundary of Ru (hcp)", "series": ["Solutes and the host's own atoms diffusing along the (11-22)[1-100] symmetric tilt boundary of Ru (hcp), in which the moving element changes", "Diffusion of Y along grain boundaries of Ru (hcp), in which the boundary changes", "Diffusion of Y along the (11-22)[1-100] symmetric tilt boundary of metals, in which the host changes"], "method": "Plane-wave PAW r²SCAN, at a cutoff of 450 eV, with no spin–orbit coupling, zero-point energy, tunnelling or entropy. The periodic cell has 176 sites and one defect, 10.1 Å from its images. Its size is fixed, as are the atoms at its second boundary, 12.7 Å away. The perfect crystal's cell has 96 sites, and meshes that are about as dense. A learned potential proposed the defect's forms and the hops between them, some of several atoms at once, within about 4.5 Å of the boundary. An optimiser of ours then relaxed on r²SCAN's forces the forms that might be lowest, and the forms and saddles of the lowest routes, aiming at 0.03 eV/Å, on 4 k-points and with a Gaussian smearing of 0.25 eV. Those runs had no spin. It passed by those of the host's hops that the potential, corrected by the case's DFT results, put about 0.3 eV or more under their route's top. Hops in which atoms pass from site to site in a ring round the cell were left out. Each relaxed hop was traced from end to end, in steps that move no atom by more than about 1 Å, so a short one may have no points but its ends and its top. No frequencies were calculated. Each energy is a single point on 25 k-points, with a search for lower electronic states, extrapolated from a smearing of 0.15 eV. There the program solves a few k-points and interpolates to the rest, and the search's trials take a coarser mesh. The other methods are such single points on r²SCAN's deciding structures, on 25 k-points, scaled to their own volume of Ru: PBEsol (360 eV, lengths × 0.9954) and RPBE (360 eV, lengths × 1.0116). Lengths, charges and moments are r²SCAN's. A route is a chain of hops that carries Y on without end, at least partly along the named direction, and its migration barrier is its highest point over that defect's lowest form. A guest and its vacancy or extra atom travel together, within about half the cell's width, so routes on which they part are left out. Each activation energy counts from the lowest state in its own cell, so where the boundary binds the mover it can have a higher one than the crystal and still carry more. An activation energy adds the cost of forming that defect from the lowest state of Y in the same cell, with the host's atoms taken from or given to the perfect crystal.", "known_errors": "In random cases without a gap, a second search, twice as hard and on another potential, changed the easiest direction's value by 0.03 eV on average (2% of the mean value), and by over 0.1 eV in 4 of 32, and the other direction's by 0.02 eV on average (1% of the mean value), and by over 0.1 eV in 3 of 32. In tests, mostly of metals' grain boundaries, a new search in a cell of about twice the area changed the easiest direction's value by 0.15 eV on average (8% of the mean value), and by over 0.1 eV in 7 of 12, and the other direction's by 0.13 eV on average (6% of the mean value), and by over 0.1 eV in 3 of 11. One ordered boundary or interface at 0 K isn't a real one, which is more disordered and has many routes.", "lab_check": "This sort missed its lab check, of activation energies in metals. Differences between guests in one metal were off by 0.41 eV, or 148% of their measured size. Differences between metals' self-diffusion were off by 0.50 eV, or 54% of their measured size. Most guests' measurements are of the triple product, which includes segregation, and were compared with the route's top over the guest in the perfect crystal. The median of three of our higher-energy boundaries stood for a polycrystal. Each was taken in its easiest direction, though a real polycrystal needs the harder ones too.", "clean_boundary": {"method": "r²SCAN", "crystal": "hcp", "disorientation_deg": 64.8, "energy_J_m2": 0.768, "excess_volume_A": 0.13, "work_of_separation_J_m2": 6.07, "roomiest_hole_radius_A": 2.03, "roomiest_hole_radius_in_the_bulk_A": 1.89, "repeat_in_coincidence_cells": 1, "found_by": "A search of 2,347 trials on interatomic potentials, ranked by the learned PET-MAD, varied the grains' slide, the boundary's number of atoms and its repeat, at the crystal's composition. r²SCAN relaxed the lowest candidates, and this is the lowest of those that ended soundly, or the simplest that ties with it."}, "in_the_perfect_crystal": [{"defect": "Y on a site", "searched": {"PET-MAD": {"starts": 5, "forms": 1}, "r²SCAN": {"forms": 1}}, "forms": [{"form": "A", "Y": {"neighbours_A": {"Ru": [2.75, 2.75, 2.75, 2.75, 2.75, 2.75, 2.79, 2.79, 2.79, 2.79, 2.79, 2.79]}, "next_atom_beyond_those_A": 3.77, "Voronoi_volume_A3": 15.0, "from_the_nearest_Ru_site_A": 0.0, "Bader_charge_e": 1.47}, "over_the_lowest_form_eV": {"r²SCAN": 0.0}}], "lowest_form_over_the_lowest_state_of_Y_here_eV": {"r²SCAN": 0.0, "PBEsol": 0.0, "RPBE": 0.0}}, {"defect": "Y in place of Ru, with one Ru vacancy", "searched": {"PET-MAD": {"starts": 40, "forms": 9, "paths": 31}, "r²SCAN": {"forms": 4, "paths": 3, "further_tops_looked_at": 1}}, "forms": [{"form": "A", "Y": {"neighbours_A": {"Ru": [2.54, 2.54, 2.54, 2.54]}, "next_atom_beyond_those_A": 3.01, "Voronoi_volume_A3": 18.3, "from_the_nearest_Ru_site_A": 1.24, "Bader_charge_e": 1.47}, "emptiest_Ru_site_before_it_was_emptied": {"neighbours_A": {"Ru": [2.64, 2.64, 2.64, 2.64, 2.64, 2.64, 2.7, 2.7, 2.7, 2.7, 2.7, 2.7]}, "next_atom_beyond_those_A": 3.78, "Voronoi_volume_A3": 13.5}, "nearest_atom_to_that_site_now_A": 1.4, "Y_to_that_A": 1.4, "over_the_lowest_form_eV": {"r²SCAN": 0.0}}, {"form": "B", "Y": {"neighbours_A": {"Ru": [2.64, 2.64, 2.67, 2.69, 2.76, 2.76, 2.92, 2.93, 2.96, 2.97, 3.16]}, "next_atom_beyond_those_A": 3.44, "Voronoi_volume_A3": 17.1, "from_the_nearest_Ru_site_A": 0.42, "Bader_charge_e": 1.5}, "emptiest_Ru_site_before_it_was_emptied": {"neighbours_A": {"Ru": [2.64, 2.64, 2.64, 2.64, 2.64, 2.64, 2.7, 2.7, 2.7, 2.7, 2.7, 2.7]}, "next_atom_beyond_those_A": 3.78, "Voronoi_volume_A3": 13.5}, "nearest_atom_to_that_site_now_A": 2.29, "Y_to_that_A": 2.29, "over_the_lowest_form_eV": {"r²SCAN": 0.1}}, {"form": "C", "Y": {"neighbours_A": {"Ru": [2.74, 2.74, 2.75, 2.75, 2.75, 2.75, 2.79, 2.79, 2.79, 2.8, 2.8, 2.8]}, "next_atom_beyond_those_A": 3.75, "Voronoi_volume_A3": 15.1, "from_the_nearest_Ru_site_A": 0.02, "Bader_charge_e": 1.47}, "emptiest_Ru_site_before_it_was_emptied": {"neighbours_A": {"Ru": [2.64, 2.64, 2.64, 2.64, 2.64, 2.64, 2.7, 2.7, 2.7, 2.7, 2.7, 2.7]}, "next_atom_beyond_those_A": 3.78, "Voronoi_volume_A3": 13.5}, "nearest_atom_to_that_site_now_A": 2.61, "Y_to_that_A": 4.67, "over_the_lowest_form_eV": {"r²SCAN": 0.8}}], "lowest_form_over_the_lowest_state_of_Y_here_eV": {"r²SCAN": 1.98, "PBEsol": 2.15, "RPBE": 1.87}, "main_hops": [{"hop": 1, "between_forms": ["B", "B"], "atoms_that_move_A": [["Y", 1.87]], "Y_at_the_top": {"neighbours_A": {"Ru": [2.51, 2.54, 2.54, 2.58, 2.97, 2.97, 2.97, 2.97]}, "next_atom_beyond_those_A": 3.5, "Voronoi_volume_A3": 18.2, "Bader_charge_e": 1.48}, "top_over_its_two_ends_eV": {"r²SCAN": [0.36, 0.36]}, "top_over_the_lowest_form_eV": {"r²SCAN": 0.46}}, {"hop": 2, "between_forms": ["B", "C"], "atoms_that_move_A": [["Ru", 2.59]], "Ru_at_the_top": {"neighbours_A": {"Ru": [2.4, 2.44, 2.45, 2.56]}, "next_atom_beyond_those_A": 2.82, "Voronoi_volume_A3": 16.8, "Bader_charge_e": 0.0}, "top_over_its_two_ends_eV": {"r²SCAN": [2.23, 1.53]}, "top_over_the_lowest_form_eV": {"r²SCAN": 2.33}}, {"hop": 3, "between_forms": ["B", "one that isn't listed"], "atoms_that_move_A": [["Ru", 2.56]], "Ru_at_the_top": {"neighbours_A": {"Ru": [2.39, 2.44, 2.44, 2.56, 2.78, 2.78, 2.85, 2.85]}, "next_atom_beyond_those_A": 3.27, "Voronoi_volume_A3": 16.6, "Bader_charge_e": -0.0}, "top_over_the_lowest_form_eV": {"r²SCAN": 2.34}}], "lowest_route_in_any_direction": {"hops_in_a_repeat": 6, "repeat_A": 2.7, "highest_hop": 3, "migration_barrier_eV": {"r²SCAN": 2.34, "PBEsol": 2.44, "RPBE": 2.15}}}, {"defect": "Y as an interstitial, or on a site beside an interstitial Ru atom", "not_calculated": "The learned potential put this defect's forms, and any routes that it found, over 1 eV above another's."}], "at_the_boundary": [{"defect": "Y on a site", "searched": {"PET-MAD": {"starts": 20, "forms": 4}, "r²SCAN": {"forms": 1}}, "forms": [{"form": "A", "Y": {"height_A": 0.0, "neighbours_A": {"Ru": [2.73, 2.79, 2.79, 2.79, 2.79, 2.81, 2.81, 2.82, 2.82, 2.85, 2.85, 2.86]}, "next_atom_beyond_those_A": 3.67, "Voronoi_volume_A3": 15.9, "from_the_nearest_Ru_site_A": 0.13, "Bader_charge_e": 1.51}, "over_the_lowest_form_eV": {"r²SCAN": 0.0}}], "lowest_form_over_the_lowest_state_of_Y_here_eV": {"r²SCAN": 0.0, "PBEsol": 0.0, "RPBE": 0.0}}, {"defect": "Y in place of Ru, with one Ru vacancy", "searched": {"PET-MAD": {"starts": 164, "forms": 128, "paths": 608}, "r²SCAN": {"forms": 12, "paths": 10, "further_tops_looked_at": 5}}, "forms": [{"form": "A", "Y": {"height_A": 0.01, "neighbours_A": {"Ru": [2.61, 2.64, 2.7, 2.92, 2.92, 2.98, 2.98]}, "next_atom_beyond_those_A": 3.3, "Voronoi_volume_A3": 19.3, "from_the_nearest_Ru_site_A": 1.25, "Bader_charge_e": 1.59}, "emptiest_Ru_site_before_it_was_emptied": {"height_A": 1.25, "neighbours_A": {"Ru": [2.5, 2.61, 2.63, 2.65, 2.65, 2.67, 2.67, 2.67, 2.68, 2.75, 2.76]}, "next_atom_beyond_those_A": 3.64, "Voronoi_volume_A3": 13.8}, "nearest_atom_to_that_site_now_A": 1.26, "Y_to_that_A": 1.26, "over_the_lowest_form_eV": {"r²SCAN": 0.0}}, {"form": "B", "Y": {"height_A": 1.14, "neighbours_A": {"Ru": [2.6, 2.6, 2.61, 2.64, 2.89, 2.9, 3.02, 3.19, 3.22, 3.25, 3.28, 3.28, 3.31]}, "next_atom_beyond_those_A": 3.7, "Voronoi_volume_A3": 18.2, "from_the_nearest_Ru_site_A": 0.78, "Bader_charge_e": 1.51}, "emptiest_Ru_site_before_it_was_emptied": {"height_A": 1.25, "neighbours_A": {"Ru": [2.5, 2.61, 2.63, 2.65, 2.65, 2.67, 2.67, 2.67, 2.68, 2.75, 2.76]}, "next_atom_beyond_those_A": 3.64, "Voronoi_volume_A3": 13.8}, "nearest_atom_to_that_site_now_A": 1.88, "Y_to_that_A": 1.88, "over_the_lowest_form_eV": {"r²SCAN": 0.97}}, {"form": "C", "Y": {"height_A": 1.11, "neighbours_A": {"Ru": [2.54, 2.74, 2.75, 2.76, 2.77, 2.8, 2.81, 2.81, 2.88, 2.89, 2.9]}, "next_atom_beyond_those_A": 3.46, "Voronoi_volume_A3": 15.9, "from_the_nearest_Ru_site_A": 0.19, "Bader_charge_e": 1.47}, "emptiest_Ru_site_before_it_was_emptied": {"height_A": 0.0, "neighbours_A": {"Ru": [2.65, 2.65, 2.67, 2.67, 2.69, 2.69, 2.73, 2.73, 2.75, 2.75, 2.76, 2.76]}, "next_atom_beyond_those_A": 3.81, "Voronoi_volume_A3": 14.2}, "nearest_atom_to_that_site_now_A": 2.45, "Y_to_that_A": 4.56, "over_the_lowest_form_eV": {"r²SCAN": 2.35}}, {"form": "D", "Y": {"height_A": 1.15, "neighbours_A": {"Ru": [2.55, 2.73, 2.75, 2.76, 2.77, 2.78, 2.79, 2.81, 2.83, 2.85, 2.89]}, "next_atom_beyond_those_A": 3.51, "Voronoi_volume_A3": 15.7, "from_the_nearest_Ru_site_A": 0.13, "Bader_charge_e": 1.44}, "emptiest_Ru_site_before_it_was_emptied": {"height_A": 1.25, "neighbours_A": {"Ru": [2.5, 2.61, 2.63, 2.65, 2.65, 2.67, 2.67, 2.67, 2.68, 2.75, 2.76]}, "next_atom_beyond_those_A": 3.64, "Voronoi_volume_A3": 13.8}, "nearest_atom_to_that_site_now_A": 2.37, "Y_to_that_A": 3.57, "over_the_lowest_form_eV": {"r²SCAN": 2.45}}], "lowest_form_over_the_lowest_state_of_Y_here_eV": {"r²SCAN": 0.48, "PBEsol": 0.6, "RPBE": 0.44}, "main_hops": [{"hop": 1, "between_forms": ["A", "one that isn't listed"], "atoms_that_move_A": [["Ru", 2.66], ["Y", 1.15]], "Y_at_the_top": {"height_A": 0.99, "neighbours_A": {"Ru": [2.58, 2.65, 2.74, 2.74, 2.74, 2.82, 2.84, 2.86, 2.88, 2.92, 2.99]}, "next_atom_beyond_those_A": 3.35, "Voronoi_volume_A3": 16.0, "Bader_charge_e": 1.48}, "top_over_the_lowest_form_eV": {"r²SCAN": 3.07}}, {"hop": 2, "between_forms": ["A", "D"], "atoms_that_move_A": [["Ru", 2.61], ["Y", 1.16]], "Y_at_the_top": {"height_A": 1.04, "neighbours_A": {"Ru": [2.56, 2.67, 2.7, 2.79, 2.82, 2.84, 2.85, 2.86, 2.86, 2.87, 2.89]}, "next_atom_beyond_those_A": 3.32, "Voronoi_volume_A3": 15.9, "Bader_charge_e": 1.47}, "top_over_its_two_ends_eV": {"r²SCAN": [3.09, 0.63]}, "top_over_the_lowest_form_eV": {"r²SCAN": 3.09}}, {"hop": 3, "between_forms": ["B", "C"], "atoms_that_move_A": [["Ru", 2.64]], "Ru_at_the_top": {"height_A": 0.61, "neighbours_A": {"Ru": [2.35, 2.4, 2.57, 2.59, 2.67, 2.72]}, "next_atom_beyond_those_A": 3.08, "Voronoi_volume_A3": 16.7, "Bader_charge_e": -0.06}, "top_over_its_two_ends_eV": {"r²SCAN": [2.47, 1.08]}, "top_over_the_lowest_form_eV": {"r²SCAN": 3.43}}], "lowest_route_along_[1-100]": {"hops_in_a_repeat": 18, "repeat_A": {"[1-100]": 4.68, "[11-2-3]": 5.05}, "highest_hop": 3, "migration_barrier_eV": {"r²SCAN": 3.43, "PBEsol": 3.57, "RPBE": 3.2}}, "lowest_route_along_[11-2-3]": {"hops_in_a_repeat": 8, "repeat_A": {"[1-100]": 0.0, "[11-2-3]": 5.05}, "highest_hop": 2, "migration_barrier_eV": {"r²SCAN": 3.09, "PBEsol": 3.16, "RPBE": 2.9}}}, {"defect": "Y as an interstitial, or on a site beside an interstitial Ru atom", "not_calculated": "The learned potential put this defect's forms, and any routes that it found, over 1 eV above another's."}], "result": {"in the perfect crystal": {"carried_in_r²SCAN_by": "Y in place of Ru, with one Ru vacancy", "activation_energy_eV": {"r²SCAN": 4.32, "PBEsol": 4.59, "RPBE": 4.02}}, "along [1-100]": {"carried_in_r²SCAN_by": "Y in place of Ru, with one Ru vacancy", "activation_energy_eV": {"r²SCAN": 3.91, "PBEsol": 4.17, "RPBE": 3.63}}, "along [11-2-3]": {"carried_in_r²SCAN_by": "Y in place of Ru, with one Ru vacancy", "activation_energy_eV": {"r²SCAN": 3.57, "PBEsol": 3.76, "RPBE": 3.33}}, "segregation_energy_eV_negative_if_bound": {"r²SCAN": -0.83, "PBEsol": -0.85, "RPBE": -0.79}, "easiest_top_over_the_lowest_state_in_the_perfect_crystal_eV": {"r²SCAN": 2.75, "PBEsol": 2.91, "RPBE": 2.55}, "easiest_direction_less_the_perfect_crystal_eV": {"r²SCAN": -0.75, "PBEsol": -0.84, "RPBE": -0.68}, "agreement": "The methods agree on the sign. In r²SCAN, PBEsol and RPBE the activation energy is lower along the boundary. They span 0.16 eV, or 19% of the largest.", "with_the_segregation_energy_counted": {"about": "That difference plus the segregation energy is the change in the activation energy of the flux of Y, while it's dilute and in equilibrium with the perfect crystal. A strongly bound one soon fills its sites, and then gains less.", "easiest_direction_less_the_perfect_crystal_eV": {"r²SCAN": -1.58, "PBEsol": -1.69, "RPBE": -1.47}, "agreement": "The methods agree on the sign. In r²SCAN, PBEsol and RPBE that flux has a lower activation energy along the boundary. They span 0.22 eV, or 13% of the largest."}, "log10_rates": {"about": "The common logarithm of (kT/h) exp(−E/kT), per second, with that activation energy as E. The prefactor is assumed, and entropies and correlation are left out, so it may be off by a few powers of ten.", "at_100_C": {"easiest direction": {"r²SCAN": -35.3, "PBEsol": -37.9, "RPBE": -32.1, "spread": 5.8}, "perfect crystal": {"r²SCAN": -45.5, "PBEsol": -49.1, "RPBE": -41.4, "spread": 7.7}}, "at_400_C": {"easiest direction": {"r²SCAN": -13.6, "PBEsol": -15.0, "RPBE": -11.8, "spread": 3.2}, "perfect crystal": {"r²SCAN": -19.2, "PBEsol": -21.2, "RPBE": -17.0, "spread": 4.2}}}}, "structures": {"of": "Y in place of Ru, with one Ru vacancy, at the boundary, relaxed in r²SCAN", "cell_A": [[9.3673, 5.0477, 0.0], [0.0, 10.0955, 0.0], [0.0, 0.0, 25.3809]], "boundary_at_z_A": 12.69, "symbols": "Ru Ru Ru Ru Ru Ru Ru Ru Ru Ru Ru Ru Ru Ru Ru Ru Ru Ru Ru Ru Ru Ru Ru Ru Ru Ru Ru Ru Ru Ru Ru Ru Ru Ru Ru Ru Ru Ru Ru Ru Ru Ru Ru Ru Ru Ru Ru Ru Ru Ru Ru Ru Ru Ru Ru Ru Ru Ru Ru Ru Ru Ru Ru Ru Ru Ru Ru Ru Ru Ru Ru Ru Ru Ru Ru Ru Ru Ru Ru Ru Ru Ru Ru Ru Ru Ru Ru Ru Ru Ru Ru Ru Ru Ru Ru Ru Ru Ru Ru Ru Ru Ru Ru Ru Ru Ru Ru Ru Ru Ru Ru Ru Ru Ru Ru Ru Ru Ru Ru Ru Ru Ru Ru Ru Ru Ru Ru Ru Ru Ru Ru Ru Ru Ru Ru Ru Ru Ru Ru Ru Ru Ru Ru Ru Ru Ru Ru Ru Ru Ru Ru Ru Ru Ru Ru Ru Ru Ru Ru Ru Ru Ru Ru Ru Ru Ru Ru Ru Ru Ru Ru Ru Ru Ru Y", "lowest_form_A": [[0.76, 2.33, 0.0], [1.58, 4.86, 0.0], [3.11, 3.06, 1.25], [3.92, 0.54, 1.25], [3.11, 3.06, 24.13], [3.92, 0.54, 24.13], [0.76, 7.38, 0.0], [1.58, 9.9, 0.0], [3.11, 8.11, 1.25], [3.92, 5.59, 1.25], [3.11, 8.11, 24.13], [3.92, 5.59, 24.13], [5.45, 7.38, 0.0], [6.26, 9.9, 0.0], [7.79, 8.11, 1.25], [8.6, 5.59, 1.25], [7.79, 8.11, 24.13], [8.6, 5.59, 24.13], [5.45, 12.43, 0.0], [6.26, 14.95, 0.0], [7.79, 13.16, 1.25], [8.6, 10.64, 1.25], [7.79, 13.16, 24.13], [8.6, 10.64, 24.13], [1.58, 1.25, 2.33], [0.76, 3.77, 2.33], [3.91, 1.97, 3.51], [3.12, 4.5, 3.51], [1.56, 2.69, 4.63], [0.79, 0.17, 4.63], [3.9, 3.43, 5.79], [3.12, 0.91, 5.79], [0.78, 1.62, 6.91], [1.56, 4.14, 6.92], [3.12, 2.35, 8.09], [3.9, 4.87, 8.07], [0.8, 3.08, 9.25], [1.57, 0.56, 9.2], [3.91, 1.27, 10.37], [3.08, 3.78, 10.39], [0.72, 4.56, 11.42], [4.08, 2.69, 12.69], [3.22, 0.07, 12.69], [0.72, 4.56, 13.96], [3.08, 3.78, 14.99], [3.91, 1.27, 15.01], [0.8, 3.08, 16.13], [1.57, 0.56, 16.18], [3.12, 2.35, 17.29], [3.9, 4.87, 17.31], [0.78, 1.62, 18.47], [1.56, 4.14, 18.46], [3.9, 3.43, 19.59], [3.12, 0.91, 19.59], [1.56, 2.69, 20.75], [0.78, 0.17, 20.75], [3.91, 1.97, 21.87], [3.12, 4.5, 21.87], [0.76, 3.77, 23.05], [1.58, 1.25, 23.06], [1.58, 6.3, 2.33], [0.76, 8.82, 2.33], [3.9, 7.02, 3.51], [3.12, 9.54, 3.51], [1.56, 7.74, 4.62], [0.78, 5.22, 4.63], [3.9, 8.48, 5.78], [3.12, 5.94, 5.8], [0.78, 6.67, 6.91], [1.56, 9.2, 6.94], [3.13, 7.4, 8.06], [3.9, 9.93, 8.06], [0.78, 8.12, 9.18], [1.57, 5.58, 9.19], [3.9, 6.3, 10.36], [3.11, 8.83, 10.36], [1.58, 7.02, 11.44], [0.8, 9.5, 11.46], [3.95, 7.7, 12.69], [3.1, 5.19, 12.69], [1.58, 7.02, 13.94], [0.8, 9.5, 13.92], [3.1, 8.83, 15.02], [3.9, 6.3, 15.02], [0.78, 8.12, 16.2], [1.57, 5.58, 16.19], [3.13, 7.4, 17.32], [3.9, 9.93, 17.32], [0.78, 6.67, 18.47], [1.56, 9.2, 18.45], [3.9, 8.48, 19.6], [3.12, 5.94, 19.59], [1.56, 7.74, 20.76], [0.78, 5.22, 20.75], [3.91, 7.02, 21.87], [3.12, 9.54, 21.87], [0.76, 8.82, 23.06], [1.58, 6.3, 23.06], [6.26, 6.3, 2.33], [5.45, 8.82, 2.33], [8.59, 7.02, 3.5], [7.8, 9.54, 3.51], [6.24, 7.74, 4.63], [5.46, 5.22, 4.62], [8.59, 8.47, 5.79], [7.81, 5.95, 5.78], [5.47, 6.66, 6.91], [6.25, 9.19, 6.91], [7.81, 7.4, 8.06], [8.6, 9.92, 8.06], [5.45, 8.12, 9.18], [6.27, 5.6, 9.19], [8.61, 6.32, 10.37], [7.79, 8.85, 10.34], [6.24, 7.02, 11.42], [5.46, 9.54, 11.43], [8.33, 7.86, 12.69], [7.79, 5.27, 12.69], [6.24, 7.03, 13.97], [5.46, 9.54, 13.95], [7.79, 8.85, 15.04], [8.6, 6.32, 15.01], [5.45, 8.12, 16.2], [6.27, 5.6, 16.19], [7.81, 7.4, 17.32], [8.6, 9.92, 17.32], [5.47, 6.66, 18.47], [6.25, 9.19, 18.47], [8.59, 8.47, 19.59], [7.81, 5.95, 19.6], [6.24, 7.74, 20.76], [5.46, 5.22, 20.76], [8.59, 7.02, 21.88], [7.8, 9.54, 21.87], [5.44, 8.82, 23.06], [6.26, 6.3, 23.06], [6.26, 11.34, 2.32], [5.45, 13.87, 2.33], [8.59, 12.07, 3.51], [7.8, 14.59, 3.51], [6.25, 12.79, 4.63], [5.47, 10.26, 4.63], [8.59, 13.53, 5.78], [7.81, 11.0, 5.79], [5.46, 11.71, 6.91], [6.25, 14.23, 6.91], [7.8, 12.44, 8.07], [8.59, 14.98, 8.07], [5.46, 13.18, 9.19], [6.23, 10.65, 9.19], [8.61, 11.38, 10.35], [7.81, 13.9, 10.36], [6.28, 12.09, 11.42], [5.47, 14.62, 11.44], [8.58, 12.82, 12.69], [7.75, 10.34, 12.69], [6.29, 12.09, 13.96], [5.47, 14.62, 13.94], [7.81, 13.9, 15.02], [8.61, 11.38, 15.03], [5.46, 13.18, 16.19], [6.23, 10.65, 16.19], [7.8, 12.44, 17.32], [8.59, 14.98, 17.31], [5.46, 11.71, 18.47], [6.25, 14.23, 18.48], [8.59, 13.53, 19.6], [7.81, 11.0, 19.6], [6.25, 12.79, 20.76], [5.47, 10.26, 20.76], [8.59, 12.07, 21.87], [7.8, 14.59, 21.87], [5.45, 13.87, 23.06], [6.26, 11.34, 23.06], [1.46, 2.04, 12.7]], "top_of_the_easiest_route_A": [[0.76, 2.33, 0.0], [1.58, 4.86, 0.0], [3.11, 3.06, 1.25], [3.92, 0.54, 1.25], [3.11, 3.06, 24.13], [3.92, 0.54, 24.13], [0.76, 7.38, 0.0], [1.58, 9.9, 0.0], [3.11, 8.11, 1.25], [3.92, 5.59, 1.25], [3.11, 8.11, 24.13], [3.92, 5.59, 24.13], [5.45, 7.38, 0.0], [6.26, 9.9, 0.0], [7.79, 8.11, 1.25], [8.6, 5.59, 1.25], [7.79, 8.11, 24.13], [8.6, 5.59, 24.13], [5.45, 12.43, 0.0], [6.26, 14.95, 0.0], [7.79, 13.16, 1.25], [8.6, 10.64, 1.25], [7.79, 13.16, 24.13], [8.6, 10.64, 24.13], [1.58, 1.25, 2.32], [0.76, 3.77, 2.32], [3.9, 1.96, 3.5], [3.11, 4.49, 3.5], [1.55, 2.68, 4.62], [0.77, 0.16, 4.62], [3.89, 3.42, 5.78], [3.1, 0.9, 5.78], [0.76, 1.61, 6.9], [1.55, 4.13, 6.9], [3.1, 2.34, 8.09], [3.88, 4.86, 8.05], [0.74, 3.08, 9.18], [1.55, 0.5, 9.13], [3.95, 1.24, 10.33], [3.13, 3.82, 10.34], [0.73, 4.56, 11.58], [3.98, 2.7, 12.76], [3.24, 0.12, 12.76], [1.25, 3.02, 13.91], [3.22, 3.86, 15.12], [3.91, 1.29, 15.03], [0.79, 3.11, 16.29], [1.59, 0.57, 16.19], [3.14, 2.36, 17.32], [3.94, 4.89, 17.36], [0.8, 1.64, 18.47], [1.59, 4.16, 18.51], [3.92, 3.44, 19.61], [3.13, 0.92, 19.6], [1.57, 2.7, 20.76], [0.8, 0.18, 20.76], [3.92, 1.98, 21.88], [3.13, 4.5, 21.88], [0.77, 3.78, 23.06], [1.58, 1.25, 23.06], [1.58, 6.29, 2.32], [0.76, 8.82, 2.32], [3.9, 7.02, 3.5], [3.11, 9.54, 3.51], [1.55, 7.73, 4.62], [0.77, 5.21, 4.62], [3.89, 8.46, 5.78], [3.1, 5.94, 5.79], [0.77, 6.64, 6.9], [1.54, 9.17, 6.91], [3.1, 7.38, 8.07], [3.88, 9.91, 8.07], [0.76, 8.07, 9.16], [1.54, 5.54, 9.24], [3.9, 6.31, 10.37], [3.08, 8.82, 10.37], [1.58, 6.99, 11.45], [0.72, 9.39, 11.42], [3.95, 7.71, 12.7], [3.07, 5.16, 12.7], [1.56, 7.01, 13.96], [0.85, 9.57, 13.89], [3.1, 8.83, 15.02], [3.93, 6.34, 15.02], [0.8, 8.13, 16.18], [1.57, 5.61, 16.17], [3.14, 7.4, 17.32], [3.93, 9.92, 17.32], [0.8, 6.68, 18.47], [1.58, 9.21, 18.44], [3.92, 8.49, 19.6], [3.14, 5.97, 19.61], [1.57, 7.75, 20.76], [0.79, 5.22, 20.76], [3.92, 7.03, 21.88], [3.13, 9.55, 21.88], [0.77, 8.82, 23.06], [1.58, 6.3, 23.06], [6.26, 6.29, 2.32], [5.44, 8.82, 2.32], [8.58, 7.01, 3.5], [7.8, 9.54, 3.5], [6.23, 7.73, 4.62], [5.45, 5.21, 4.62], [8.57, 8.47, 5.78], [7.79, 5.94, 5.78], [5.45, 6.65, 6.9], [6.23, 9.18, 6.9], [7.78, 7.4, 8.04], [8.56, 9.92, 8.06], [5.44, 8.1, 9.18], [6.23, 5.57, 9.18], [8.49, 6.28, 10.3], [7.78, 8.82, 10.35], [6.23, 7.0, 11.42], [5.44, 9.53, 11.44], [8.38, 7.85, 12.68], [7.8, 5.25, 12.67], [6.27, 7.03, 13.96], [5.47, 9.55, 13.96], [7.84, 8.88, 15.04], [8.66, 6.34, 14.98], [5.51, 8.13, 16.19], [6.29, 5.62, 16.2], [7.83, 7.42, 17.32], [8.6, 9.94, 17.32], [5.48, 6.68, 18.48], [6.26, 9.21, 18.48], [8.6, 8.5, 19.61], [7.82, 5.96, 19.6], [6.26, 7.75, 20.76], [5.48, 5.23, 20.76], [8.6, 7.02, 21.88], [7.81, 9.55, 21.88], [5.45, 8.82, 23.06], [6.27, 6.3, 23.06], [6.26, 11.34, 2.32], [5.44, 13.86, 2.32], [8.58, 12.06, 3.5], [7.79, 14.58, 3.5], [6.24, 12.78, 4.62], [5.45, 10.25, 4.62], [8.57, 13.51, 5.77], [7.79, 10.99, 5.78], [5.44, 11.7, 6.9], [6.23, 14.22, 6.9], [7.79, 12.42, 8.06], [8.57, 14.96, 8.06], [5.43, 13.16, 9.17], [6.23, 10.63, 9.19], [8.59, 11.35, 10.37], [7.76, 13.86, 10.36], [6.22, 12.06, 11.44], [5.43, 14.59, 11.46], [8.58, 12.8, 12.74], [7.73, 10.32, 12.67], [6.29, 12.1, 13.96], [5.48, 14.63, 13.95], [7.83, 13.92, 15.02], [8.64, 11.39, 15.01], [5.48, 13.19, 16.21], [6.24, 10.66, 16.19], [7.83, 12.46, 17.31], [8.61, 15.0, 17.31], [5.48, 11.72, 18.48], [6.27, 14.25, 18.48], [8.61, 13.53, 19.59], [7.82, 11.01, 19.6], [6.26, 12.8, 20.76], [5.47, 10.27, 20.76], [8.6, 12.08, 21.88], [7.81, 14.6, 21.87], [5.45, 13.87, 23.06], [6.27, 11.35, 23.06], [1.49, 1.84, 11.65]]}, "run_times": ["search for forms and paths on the learned potential PET-MAD, 16 runs (95 to 176 atoms): 2 to 3,681 s each on 8 vCPUs (AMD EPYC, Intel Xeon).", "search for forms and paths on the learned potential PET-MAD, 2 runs (175 to 177 atoms): 2,244 to 9,667 s each on 16 vCPUs (AMD EPYC, Intel Xeon).", "force constants on the learned potential PET-MAD, from which DFT's optimiser starts, 10 runs (175 to 176 atoms): 48 to 248 s each on 8 vCPUs (AMD EPYC, Intel Xeon).", "r²SCAN relaxations of forms, paths and saddles in the DFT code, 13 runs (175 to 176 atoms): 15 to 101 s each on one H100.", "r²SCAN single point, with a search for lower electronic states, in the DFT code, 8 runs (175 to 176 atoms): 66 to 86 s each on one H100.", "PBEsol stresses of the perfect crystal, for its lattice, in the DFT code (2 atoms): 13 s on 16 vCPUs (AMD EPYC).", "PBEsol single point, with a search for lower electronic states, in the DFT code, 5 runs (175 to 176 atoms): 29 to 32 s each on one H100.", "RPBE stresses of the perfect crystal, for its lattice, in the DFT code (2 atoms): 13 s on 16 vCPUs (AMD EPYC).", "RPBE single point, with a search for lower electronic states, in the DFT code, 6 runs (175 to 176 atoms): 27 to 35 s each on one H100.", "r²SCAN single point, with a search for lower electronic states, in the DFT code (176 atoms): 61 s on one H200.", "PBEsol single point, with a search for lower electronic states, in the DFT code (176 atoms): 31 s on one H200.", "r²SCAN relaxations of forms, paths and saddles in the DFT code, 8 runs (95 to 96 atoms): 295 to 1,191 s each on 8 vCPUs (AMD EPYC 9755).", "r²SCAN single point, with a search for lower electronic states, in the DFT code, 8 runs (95 to 96 atoms): 676 to 1,655 s each on 8 vCPUs (AMD EPYC, AMD EPYC 9755).", "PBEsol single point, with a search for lower electronic states, in the DFT code, 5 runs (95 to 96 atoms): 238 to 641 s each on 8 vCPUs (AMD EPYC, AMD EPYC 9755).", "RPBE single point, with a search for lower electronic states, in the DFT code, 5 runs (95 to 96 atoms): 251 to 629 s each on 8 vCPUs (AMD EPYC, AMD EPYC 9755)."]}